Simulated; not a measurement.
{"formula": "MgCr2O4", "space_group": "Fd-3m", "property": "relaxed structure and ground state", "method": {"name": "PBE", "program": "dft", "in_general": "The crystal is relaxed with density functional theory in a plane-wave PAW code, using PBE, a GGA functional, with spin. DFT starts from a learned potential's guess (PET-MAD or PET-OMat) where that lies near the starting structure, and from the starting structure too where the guess goes far. A few collinear magnetic orders are tried wherever a moment survives, and the relaxation keeps the starting symmetry unless such an order lowers it. All this is at 0 K, for perfectly ordered crystals, without zero-point energy, spin–orbit coupling, a Hubbard U or long-range dispersion forces."}, "values": {"volume_Å3_per_atom": 10.54, "density_g_per_cm3": 4.33, "formation_energy_eV_per_atom": -2.22, "band_gap_eV": 1.77, "least_direct_gap_eV": 1.77, "magnetic_order": "antiferromagnetic", "net_spin_moment_μB_per_formula_unit": 0.0, "largest_atomic_spin_moment_μB": 2.35}, "structure": {"origin_choice": 2, "cell": {"a": 8.387}, "sites": [["Mg", "8a", 0.125, 0.125, 0.125], ["Cr", "16d", 0.5, 0.5, 0.5], ["O", "32e", 0.2611, 0.2611, 0.2611]], "relaxed_in": "PBE", "starting_structure": "a measured one from the Crystallography Open Database", "before_relaxation": {"space_group": "Fd-3m", "origin_choice": 2, "cell": {"a": 8.327}, "sites": [["Mg", "8a", 0.125, 0.125, 0.125], ["Cr", "16d", 0.5, 0.5, 0.5], ["O", "32e", 0.2589, 0.2589, 0.2589]]}}, "measured": ["Measured at an unlisted temperature: a = 8.329 Å (Tarantino et al., IUCrJ, 2016; COD 1543900). The relaxed volume is 2.1% larger. In the measured cell, the relaxed fractional coordinates put every atom within 0.01 Å of its measured place.", "The calculation began from the structure of COD 1533115 (Ehrenberg et al., Powder Diffraction 17, 230, 2002)."], "notes_on_the_results": {"notes": ["Relaxed MgCr₂O₄: space group Fd-3m, 14 atoms in the primitive cell, 10.54 Å³ per atom, 4.33 g/cm³", "Neighbours: Mg has 4 O at 1.98 Å [MgO₄ tetrahedron]. Cr has 6 O at 2.01 Å [CrO₆ octahedron, angles 85 to 95°]. O has 1 Mg at 1.98 Å and 3 Cr at 2.01 Å. The shortest Cr–Cr distance is 2.97 Å, Mg–Cr 3.48 Å and Mg–Mg 3.63 Å.", "Formation energy: −2.220 eV per atom, from hcp Mg (space group P6_3/mmc), antiferromagnetic bcc Cr (space group Im-3m) and O₂ molecules.", "Magnetism: antiferromagnetic, with no net moment. Spins are opposed in 2/3 of the Cr–Cr pairs at 2.97 Å. The spins form (210) layers 0.9 Å apart, two up and two down. The moments within atomic spheres, whose radii are about 0.4 of each atom's shortest bond and so grow with it, are Cr ±2.35 μB.", "This is the lowest state found from six collinear starts. On the structure relaxed from parallel spins, rougher runs with fewer k-points give the states these energies in meV per Cr, by the share of Cr–Cr pairs that are opposed: this order (2/3 at 2.98 Å and 1/3 at 5.16 Å), −58; 2/3 at 2.98 Å and 2/3 at 5.16 Å, −55; half at 2.98 Å and half at 5.16 Å, −42; 1/3 at 2.98 Å and 2/3 at 5.16 Å, −31; parallel, 0. With each relaxed and with the full k-points, this state lies 67 meV per Cr below parallel spins. The list leaves out the state without moments, which lies at +1364.", "This order strains the crystal by up to 0.6% and shifts atoms by up to 0.02 Å, which is averaged out in the structure above.", "Band gap (PBE): 1.77 eV, direct. That is in the zone of the magnetic cell, which is twice as large as the crystal's primitive cell and folds its bands."]}, "run_times": {"this_calculation": ["The learned potential PET-OMat, first guess at the structure, which DFT may not use (14 atoms): 10 s on 4 vCPUs (Intel Xeon).", "PBE single point, 10 runs: from 2 s (14 atoms, 4×4×4 k-mesh, light settings) to 20 s (28 atoms, 150 k-points, spin-polarised) on 4 vCPUs (AMD EPYC), summing to 61 s.", "PBE relaxation (14 atoms, 4×4×4 k-mesh, spin-polarised, 5 steps): 6 s on 4 vCPUs (AMD EPYC).", "PBE relaxation, 2 runs (28 atoms, 36 k-points, spin-polarised, 5 steps): 10 to 12 s each on 16 vCPUs.", "PBE single point with band energies, 3 runs (28 atoms, 150 k-points, spin-polarised): from 13 s (bands at 23 k-points) to 46 s (bands at 65 k-points) on 16 vCPUs, summing to 79 s.", "Together these used 32 vCPU-minutes."]}}